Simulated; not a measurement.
{"formula": "IrAs1.5P1.5", "space_group": "Im-3", "property": "random alloy", "of": {"alloy": "Ir(As1-xPx)3", "x": 0.5}, "method": {"name": "r²SCAN on a special quasirandom cell of 112 atoms, at 0 K and without the entropy of mixing; the gap is HSE06's without spin–orbit coupling, self-consistent on one k-point, plus what a dense mesh adds in the end members, and with degenerate band edges averaged", "program": "The DFT code, and icet 4.0 for the arrangement", "known_error": "In our tests on nine compounds of Pd, Pt or Ir without moments, none an oxide, fluoride or chloride, HSE06 missed the measured gap by 0.3 eV on average, either way; in 15 alloys, mostly of tetrahedral semiconductors, its bowing was 0.2 eV off on average."}, "notes": ["The distances are means over each shared site's 4 nearest atoms.", "Coordinates of k are in the reciprocal axes of the conventional cell."], "values": {"band_gap_eV": 0.78, "band_gap_with_spin_orbit_eV": null, "gap_type": "indirect", "valence_top_at": "Γ", "conduction_bottom_at": "near k = (0.28, 0, 0)", "least_direct_gap_eV": 1.23, "gaps_to_the_conduction_edge_at_other_points_eV": {"P": 0.88, "H": 1.17}, "bowing_at_this_x_eV": 0.08, "end_members_gaps_in_this_structure_eV": {"IrAs3": 0.76, "IrP3": 0.72}, "mixing_energy_meV_per_atom": 32.2, "interaction_parameter_eV_per_shared_site": 0.171, "formation_energy_eV_per_atom": -0.589, "density_g_per_cm3": 8.21, "volume_Å3_per_atom": 17.75, "volume_above_vegards_law_percent": 0.1, "mean_nearest_neighbour_distances_Å": {"Ir–As": 2.44, "Ir–P": 2.37, "As–As": 2.47, "As–P": 2.41, "P–P": 2.36}}, "structure": {"cell": {"a": 8.281}, "sites": [["Ir", "8c", 0.25, 0.25, 0.25], [{"As": 0.5, "P": 0.5}, "24g", 0, 0.1423, 0.3507]], "relaxed_in": "r²SCAN", "starting_structure": "one between the relaxed IrAs3 and IrP3, both begun in the structure of IrAs3, which is a measured one from the Crystallography Open Database"}, "ground_state": {"method": "r²SCAN", "program": "dft", "energy_above_hull_meV_per_atom": 32}, "notes_on_the_results": {"notes": ["The gap with spin–orbit coupling has no value, since an end member's gap in r²SCAN is too narrow for the coupling's change to be told. Taken as it stands, the coupling's change of 0.06 eV would give 0.84 eV.", "The bowing is of the gap from Γ to near k = (0.28, 0, 0), which is 0.87 eV in IrAs3 and 0.72 in IrP3.", "The structure is the supercell's average, in IrAs3's symmetry, and the atoms lie up to 0.15 Å from its sites. A learned potential took the relaxation's first steps, and DFT finished it.", "The formation energy is relative to fcc Ir, black P (measured enthalpies usually start from red P or else from white P, which lies higher) and black As (not its usual form)."]}, "run_times": {"this_property": ["r²SCAN single point, 6 runs (16 atoms): from 6 s (32 k-points, light settings) to 23 s (5×5×5 k-mesh) on 4 vCPUs, summing to 80 s.", "r²SCAN relaxation (16 atoms, 4×4×4 k-mesh, 5 steps): 26 s on 4 vCPUs (Intel Xeon).", "r²SCAN single point with band energies (16 atoms, 5×5×5 k-mesh, bands at 35 k-points): 6 s on 16 vCPUs (AMD EPYC).", "r²SCAN single point with band energies, 2 runs (16 atoms, 5×5×5 k-mesh, bands at 2 k-points): 16 to 18 s each on 4 vCPUs (Intel Xeon).", "r²SCAN+SOC single point with band energies, 2 runs (16 atoms, 32 k-points): 11 s (with a search for the band edges over many further k-points) and 17 s (bands at 7 k-points) on 16 vCPUs (AMD EPYC).", "The learned potential PET-MAD, first guess at the structure, which DFT may not use (16 atoms): 13 s on 4 vCPUs (AMD EPYC).", "r²SCAN single point, 6 runs (16 atoms): from 8 s (4×4×4 k-mesh, spin-polarised, light settings) to 19 s (56 k-points) on 4 vCPUs (AMD EPYC), summing to 70 s.", "r²SCAN relaxation, 2 runs: 6 s (16 atoms, 5×5×5 k-mesh, 5 steps) and 96 s (112 atoms, 2×2×2 k-mesh, 6 steps) on 16 vCPUs (AMD EPYC).", "r²SCAN single point with band energies, 6 runs (16 atoms): from 6 s (7 k-points, bands at 4 k-points) to 13 s (5×5×5 k-mesh, bands at 19 k-points) on 4 vCPUs (AMD EPYC), summing to 66 s.", "r²SCAN single point with band energies (112 atoms, 1 k-point, bands at 15 k-points): 3.1 min on 16 vCPUs (AMD EPYC).", "The learned potential PET-MAD, relaxations of the shaken end members, with the choice of their supercell (112 atoms): 34 s on 4 vCPUs (AMD EPYC).", "HSE06 single point with band energies, 4 runs (16 atoms, bands at 4 k-points): from 23 s (4×4×4 k-mesh) to 43 s (7 k-points) on 16 vCPUs (AMD EPYC), summing to 2.2 min.", "icet and the learned potential PET-MAD, search for a special quasirandom structure, and its relaxation to start DFT from (112 atoms): 51 s on 4 vCPUs (AMD EPYC).", "r²SCAN+SOC single point with band energies, 2 runs (16 atoms, 7 k-points, bands at 4 k-points): 16 to 29 s each on 4 vCPUs (AMD EPYC).", "HSE06 single point with unfolded bands (112 atoms, 1 k-point, bands at 4 k-points): 49 min on 32 vCPUs (AMD EPYC).", "Together these used 28 vCPU-hours.", "Of these, the runs added for a random alloy's supercell (methods run: r²SCAN, a learned potential, HSE06, r²SCAN+SOC) used 28 vCPU-hours.", "A calculation may also rest on runs that weren't added for it.", "Its runs, timed or not, include those on its pure end members."]}}